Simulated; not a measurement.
{"formula": "P2N7H12Cl", "space_group": "P-1", "property": "band gap", "method": {"name": "HSE06, without phonons or spin–orbit coupling, but for the values that name the coupling", "program": "dft", "known_error": "In our tests on crystals of molecules or rare-gas atoms, HSE06's gap was 2 to 4.6 eV narrower than our G₀W₀'s and 3.8 narrower than one measured band gap, though 0.3 above one edge of absorption."}, "values": {"band_gap_eV": 6.36, "gap_type": "direct", "valence_top_at": "Γ", "conduction_bottom_at": "Γ", "least_direct_gap_eV": 6.36, "band_gap_with_spin_orbit_eV": 6.36}, "structure": {"cell": {"a": 5.701, "b": 7.242, "c": 10.719, "alpha": 108.41, "beta": 103.99, "gamma": 90.6}, "sites": [["P", "2i", 0.0958, 0.3519, 0.1934], ["P", "2i", 0.2794, 0.6948, 0.4333], ["N", "2i", 0.1378, 0.4848, 0.3491], ["N", "2i", 0.1612, 0.1263, 0.1595], ["N", "2i", 0.177, 0.851, 0.3565], ["N", "2i", 0.198, 0.6784, 0.8695], ["N", "2i", 0.2596, 0.7284, 0.5879], ["N", "2i", 0.271, 0.4443, 0.1232], ["N", "2i", 0.4261, 0.2621, 0.5452], ["H", "2i", 0.0033, 0.1613, 0.6908], ["H", "2i", 0.0371, 0.0255, 0.1598], ["H", "2i", 0.121, 0.652, 0.6005], ["H", "2i", 0.2534, 0.9915, 0.4021], ["H", "2i", 0.2772, 0.7721, 0.9638], ["H", "2i", 0.2737, 0.3675, 0.0257], ["H", "2i", 0.3025, 0.5717, 0.8355], ["H", "2i", 0.309, 0.8627, 0.66], ["H", "2i", 0.2921, 0.5914, 0.145], ["H", "2i", 0.3341, 0.0895, 0.172], ["H", "2i", 0.3183, 0.3382, 0.4924], ["H", "2i", 0.377, 0.2576, 0.6296], ["Cl", "2i", 0.3631, 0.1601, 0.8302]], "relaxed_in": "r²SCAN+rVV10", "starting_structure": "a calculated one from the Materials Project"}, "ground_state": {"method": "r²SCAN+rVV10", "program": "dft", "energy_above_hull_meV_per_atom": 11, "band_gap_eV": 5.28, "magnetic_order": "none"}, "notes_on_the_results": {"notes": ["Spin–orbit coupling doesn't change the gap in r²SCAN on this structure, and so is taken not to change HSE06's."]}, "run_times": {"this_property": ["HSE06 single point with band energies (44 atoms, 16 k-points, bands at 4 k-points): 25 s on 16 vCPUs (AMD EPYC).", "r²SCAN single point, 2 runs (44 atoms): 7 s (30 k-points) and 16 s (120 k-points) on 16 vCPUs (AMD EPYC).", "r²SCAN single point with band energies, 2 runs (44 atoms, 30 k-points): 7 s (bands at 8 k-points) and 19 s (bands at 104 k-points) on 16 vCPUs (AMD EPYC).", "r²SCAN+SOC single point with band energies (44 atoms, 30 k-points, with a search for the band edges over many further k-points): 26 s on 16 vCPUs (AMD EPYC).", "Together these used 27 vCPU-minutes.", "Of these, the runs added for a study of the band edges with spin–orbit coupling (methods run: r²SCAN, r²SCAN+SOC) used 20 vCPU-minutes.", "A calculation may also rest on runs that weren't added for it."]}}